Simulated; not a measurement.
{"formula": "C16H48Si8", "space_group": "P-1", "property": "spin–orbit splittings at the band edges", "method": {"name": "r²SCAN with spin–orbit coupling", "program": "dft", "known_error": "In our tests on 11 semiconductors with no atom heavier than tellurium, r²SCAN's split-off energies were typically 5% under the measured ones (in Carrier and Wei, arXiv:cond-mat/0403409), while its gaps are usually too narrow, and its spin splittings have had only one test against measurement (Sakano et al., arXiv:1205.3005)."}, "notes": ["The bands, and so the gap, were made self-consistent with spin–orbit coupling, with no atom moved.", "The crystal has an inversion, which with time reversal keeps every level twofold, so no band's spins are split.", "Coordinates of k are in the reciprocal axes of the conventional cell.", "The remaining notes are on the crystal's structure and ground state.", "In a crystal of molecules, the gap in r²SCAN+rVV10 was typically 35 to 45% narrower than by G₀W₀ in our tests."], "caution": "The crystal's structure or ground state is in some doubt; see the notes after the results.", "structure": {"cell": {"a": 9.007, "b": 9.068, "c": 9.638, "alpha": 78.5, "beta": 80.63, "gamma": 66.67}, "sites": [["Si", "2i", 0.0372, 0.139, 0.0622], ["Si", "2i", 0.022, 0.8839, 0.1618], ["Si", "2i", 0.189, 0.1238, 0.6613], ["Si", "2i", 0.2693, 0.6837, 0.2321], ["C", "2i", 0.1262, 0.1536, 0.4778], ["C", "2i", 0.1121, 0.6804, 0.855], ["C", "2i", 0.2424, 0.3024, 0.6691], ["C", "2i", 0.2458, 0.1431, 0.0589], ["C", "2i", 0.2496, 0.4806, 0.2673], ["C", "2i", 0.3256, 0.7201, 0.3983], ["C", "2i", 0.3748, 0.9321, 0.6867], ["C", "2i", 0.4409, 0.68, 0.0912], ["H", "2i", 0.0259, 0.2706, 0.4579], ["H", "2i", 0.135, 0.4151, 0.6654], ["H", "2i", 0.0879, 0.0591, 0.4604], ["H", "2i", 0.0838, 0.6872, 0.7473], ["H", "2i", 0.1065, 0.5674, 0.917], ["H", "2i", 0.2445, 0.2644, 0.0153], ["H", "2i", 0.2988, 0.2878, 0.7655], ["H", "2i", 0.1607, 0.4745, 0.3579], ["H", "2i", 0.2268, 0.1567, 0.3981], ["H", "2i", 0.2852, 0.1126, 0.166], ["H", "2i", 0.2324, 0.7258, 0.4873], ["H", "2i", 0.328, 0.3166, 0.5778], ["H", "2i", 0.2366, 0.6738, 0.8487], ["H", "2i", 0.2106, 0.456, 0.1757], ["H", "2i", 0.3366, 0.0581, -0.0069], ["H", "2i", 0.3471, 0.8331, 0.3808], ["H", "2i", 0.3534, 0.8284, 0.6658], ["H", "2i", 0.4114, 0.9043, 0.7945], ["H", "2i", 0.4463, 0.417, 0.8749], ["H", "2i", 0.3656, 0.3825, 0.2918], ["H", "2i", 0.421, 0.6593, 0.9892], ["H", "2i", 0.4599, 0.7942, 0.074], ["H", "2i", 0.4383, 0.621, 0.4297], ["H", "2i", 0.4774, -0.0567, 0.6131]], "relaxed_in": "r²SCAN+rVV10", "starting_structure": "a calculated one from the Materials Project"}, "values": {"r²SCAN_gap_without_the_coupling_eV": 3.8, "r²SCAN_gap_with_the_coupling_eV": 3.8, "valence_top_at": "zone-boundary point k = (0.5, 0, 0)", "conduction_bottom_at": "near k = (0.63, 0.28, 0.34)", "valence_spin_splitting_meV": 0, "valence_spin_splitting_coefficient_α_eV_Å": 0, "conduction_spin_splitting_meV": 0, "conduction_spin_splitting_coefficient_α_eV_Å": 0}, "ground_state": {"method": "r²SCAN+rVV10", "program": "dft", "energy_above_hull_meV_per_atom": 57, "magnetic_order": "none"}, "notes_on_the_results": {"notes": ["Without the coupling, neither edge is a threefold level that lies clear of the other bands, so no split-off energy is given.", "The remaining notes are on the crystal's structure and ground state.", "The crystal's relaxation moved far from the starting structure."]}, "run_times": {"this_property": ["r²SCAN single point, 2 runs (72 atoms): 13 s (18 k-points) and 36 s (60 k-points) on 16 vCPUs (Intel Xeon).", "r²SCAN single point with band energies, 2 runs (72 atoms, 18 k-points): 46 s (bands at 96 k-points) and 50 s (bands at 68 k-points) on 16 vCPUs (Intel Xeon).", "r²SCAN+SOC single point with band energies (72 atoms, 18 k-points, with a search for the band edges over many further k-points): 40 s on 16 vCPUs (Intel Xeon).", "Together these used 49 vCPU-minutes."]}}